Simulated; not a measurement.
{"formula": "Ca3Al2P4", "space_group": "C2/c", "property": "surface energy and band edges", "of": {"face": "(1 0 -1)", "termination": "Al, with CaP at 0.16 Å beneath it as cut"}, "method": {"name": "r²SCAN on a slab, with HSE06 for the band edges that are marked so", "program": "dft", "known_error": "In our tests on ten faces, ionisation energies were on average 0.4 eV off in HSE06 and 0.8 in r²SCAN, and up to 1.1 and 1.7 too low (MgO), and seven faces' affinities 0.3 and 0.4 eV off on average, and up to 0.9 and 1.2; the surface energy is untested."}, "notes": ["The cut breaks 11.5 Ca–P (2.84 to 3.29 Å) and 2.9 Al–P (2.35 Å) bonds per nm², for the two new faces together.", "The slab is bare and stoichiometric. A learned potential (PET-OMat) chose its cut and starting positions, from which r²SCAN relaxed it, with its middle held. A reconstruction may have been missed.", "The remaining notes are on the crystal's structure and ground state.", "The gap in r²SCAN is typically 20 to 30% too narrow, by our tests."], "structure": {"cell": {"a": 12.631, "b": 9.821, "c": 6.46, "beta": 90.39}, "sites": [["Ca", "4e", 0, 0.0986, 0.25], ["Ca", "8f", 0.1206, 0.3708, 0.972], ["Al", "8f", 0.2037, 0.124, 0.5892], ["P", "8f", 0.1136, 0.3281, 0.4765], ["P", "8f", 0.1558, 0.0859, 0.9359]], "relaxed_in": "r²SCAN", "starting_structure": "a calculated one from the Materials Project", "slab": {"atoms": 108, "thickness_A": 17.3, "surface_cell": {"a": 9.82, "b": 14.15, "gamma": 90.0}}}, "values": {"surface_energy_J_per_m2": 0.65, "ionisation_energy_eV": 4.1, "electron_affinity_eV": 2.55, "ionisation_energy_hse06_eV": 4.31, "electron_affinity_hse06_eV": 2.38, "gap_at_face_eV": 1.56, "tensile_surface_stress_averaged_over_directions_N_per_m": 0.2, "outer_atoms_move_out_from_slab_middle_A": {"Al": -0.65}}, "ground_state": {"method": "r²SCAN", "program": "dft", "energy_above_hull_meV_per_atom": 0, "magnetic_order": "none"}, "run_times": {"this_property": ["The learned potential PET-OMat, first guess at the structure, which DFT may not use (18 atoms): 8 s on 4 vCPUs (AMD EPYC).", "The learned potential PET-OMat, screening and relaxations of candidate slabs, 3 runs (at most 128 atoms): from 92 s (1 face) to 4.4 min (13 faces) on 16 vCPUs (AMD EPYC), summing to 8.6 min.", "r²SCAN relaxation in a fixed cell (72 atoms, 4 k-points, cell with vacuum, 6 steps): 4 s on one H100 GPU.", "r²SCAN relaxation in a fixed cell (72 atoms, 6 k-points, cell with vacuum, 5 steps): 75 s on 16 vCPUs (AMD EPYC).", "r²SCAN single point, 2 runs (72 atoms, 6 k-points, cell with vacuum): 4 to 5 s each on one H100 GPU.", "r²SCAN single point (18 atoms, 54 k-points): 15 s on 4 vCPUs (Intel Xeon 6975P-C).", "r²SCAN single point (36 atoms, 24 k-points): 11 s on 16 vCPUs (Intel Xeon).", "r²SCAN relaxation in a fixed cell, 6 runs (cell with vacuum): from 18 s (36 atoms, 9 k-points, 5 steps) to 2.2 min (108 atoms, 6 k-points, 6 steps) on 16 vCPUs (AMD EPYC), summing to 4.9 min.", "r²SCAN single point, 14 runs: from 16 s (72 atoms, 2 k-points, cell with vacuum) to 4.5 min (108 atoms, 28 k-points, cell with vacuum) on 16 vCPUs (AMD EPYC), summing to 14 min.", "r²SCAN single point, 4 runs: from 10 s (18 atoms, 36 k-points) to 30 s (36 atoms, 4 k-points, cell with vacuum) on 4 vCPUs (AMD EPYC), summing to 83 s.", "r²SCAN single point with band energies, 4 runs (cell with vacuum): from 46 s (54 atoms, 12 k-points, bands at 20 k-points) to 3.3 min (108 atoms, 6 k-points, bands at 17 k-points) on 16 vCPUs (AMD EPYC), summing to 7.1 min.", "r²SCAN single point with band energies, 2 runs (18 atoms, bands at 1 k-point): 12 s (30 k-points) and 15 s (36 k-points) on 4 vCPUs (AMD EPYC).", "HSE06 single point with band energies (18 atoms, 36 k-points, bands at 1 k-point): 20 s on 16 vCPUs (AMD EPYC).", "HSE06 single point, 4 runs (cell with vacuum): from 26 s (36 atoms, 4 k-points) to 97 s (72 atoms, 2 k-points) on 16 vCPUs (AMD EPYC), summing to 3.8 min.", "Together these used 11 vCPU-hours and 13 s of an H100.", "These runs were for 5 cuts of its faces together."]}}